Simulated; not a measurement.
{"step": "CHCHCCHCH* → CHCHCCHC* + H*", "face": "Ir(100)", "about": "Part of a network of reactions for the thermal atomic layer deposition of Ir on itself. The slab was cut from the crystal at rev-vdW-DF2's lattice (a = 3.859 Å), and is 7.7 Å thick, with its lowest 60% of atoms held. In rev-vdW-DF2 its surface energy is 22% above that of the lowest face that was tried, (111). In rev-vdW-DF2's tests of this slab with Cl, CO and an adatom, a finer k-mesh than the energies' moved an energy of adsorption by up to 0.009 eV (0.5%), a wider cell (where the site was the same) by 0.02 eV (0.9%), and more held layers by 0.06 eV (3.3%), where the percentages are of those energies' mean size. This face is as it was cut. A real clean Ir(100) takes on a denser, nearly hexagonal top layer, which many adsorbates undo, and which wasn't calculated.", "method": "Plane-wave PAW DFT in our DFT code. rev-vdW-DF2 made the structures and vibrations, from starts that learned potentials proposed, and r²SCAN+rVV10, optB88-vdW and RPBE are single points on those structures. optB88-vdW is close kin to rev-vdW-DF2, so their agreement shows little, and RPBE has no dispersion, so it binds large fragments too weakly. A star marks what is adsorbed. Each fragment is alone in its cell on a clean face, where a film that grows is crowded and rough. Energies are electronic, with no zero-point energy unless they say so. The slab is Ir80, with its lowest 48 atoms held, in a cell of 1.19 nm² by 25 Å, with a dipole correction. Its k-mesh is 2×2 shifted for structures and 3×3 shifted for energies, which are extrapolated from a Gaussian smearing of 0.2 eV. Each energy had a search for lower electronic states. rev-vdW-DF2's also tested for a magnet, and the other methods have spin only where it found one. Wavenumbers are with the slab held still, so by the reduced mass the stretch of a bond to one of its atoms is too low, by up to about half where that atom is much the lighter. Reactants and products are each at their lowest found, and apart, from runs that aren't among those timed here. Atoms count as bonded within 1.22 times the sum of their covalent radii plus 0.1 Å, and hollows of different stacking aren't told apart.", "search": "The learned potential PET-MAD began 18 scans and 40 guesses with the bonds half made, and refined the lowest, which it also tried at 24 other places. Another learned potential climbed from 32 copies of the lowest tops. DFT tried 1 of the lowest paths, and a lower one may exist. Moves between sites and conformers are taken to be faster than the step. One calculator jumped between all these structures, which is the likely cause of any warning on its trajectory's energy.", "known_errors": ["Against 15 barriers of small molecules on Ru, Rh, Ir and NiAl, derived from measurements (three are those of functionals that match molecular beams, one of them RPBE), the mean absolute error was 0.41 eV (46% of the mean size) in rev-vdW-DF2, 0.50 (55%) in r²SCAN+rVV10, 0.35 (39%) in optB88-vdW and 0.16 (18%) in RPBE. On average rev-vdW-DF2 put the 7 from the gas 0.56 eV (77%) too low, the 5 splittings on the surface 0.29 eV (31%) too low and the 3 recombinations 0.28 eV (22%) too high. In rev-vdW-DF2, 29 differences between them of over 0.2 eV (0.87 on average) were 58% off, and 86% had the right sign. So rev-vdW-DF2 missed our pass mark (0.2 eV and 25%, with differences under 50% off and 85% right in sign). RPBE met it. Trends between faces are barely tested. No measured case had a halogen, a precursor or a large ligand, or was on Mo or a silicide.", "A random 162 steps were searched again on PET-MAD alone, about three times as hard and from another seed. In rev-vdW-DF2 its top was over 0.1 eV lower (about 14% of a typical barrier) in 24, and that much higher in 11. Only 10 of the lower ones were converged saddles that lead to the products, and those were at most 0.5 eV lower.", "As a test of the program alone, VASP made r²SCAN+rVV10 single points on the same structures for 1099 steps of smaller fragments without spin. Its barriers differed from our DFT code's by a mean 0.004 eV (0.6% of their mean size), and by at most 0.03."], "outcome": "The top is a saddle that was converged on DFT's forces, with a negative curvature along its mode. DFT relaxations from its two sides gave the structures before and after it. Those could stop at 0.05 eV/Å, so either may be a shelf and no true minimum.", "top_above_the_reactants_eV": {"rev-vdW-DF2": 1.2, "r²SCAN+rVV10": 1.21, "optB88-vdW": 1.25, "RPBE": 1.24, "range": "0.05 eV, 4% of their mean size (0.05 eV without RPBE)"}, "reaction_energy_eV": {"rev-vdW-DF2": 0.44, "r²SCAN+rVV10": 0.37, "optB88-vdW": 0.48, "RPBE": 0.5, "range": "0.13 eV, 29% of their mean size (0.11 eV without RPBE)", "signs": "agree"}, "rates": {"about": "By transition-state theory, at kT/h over the highest in free energy of the top and the two sides, with no tunnelling, diffusion or count of equivalent paths. Where two fragments meet, a constant is per site, and is to be multiplied by both coverages. The adsorbate's atoms vibrate harmonically on a rigid slab, with imaginary modes and those under 50 cm⁻¹ raised to that, which understates the entropy of what is loosely bound.", "°C": [200, 300, 400], "forward": {"rev-vdW-DF2_zero_point_change_to_the_top_eV": -0.15, "rev-vdW-DF2_prefactor_over_the_top_at_300_°C_per_s": "1.1e+13", "log10_rate_constant_per_s": {"rev-vdW-DF2": [1.8, 3.8, 5.3], "r²SCAN+rVV10": [1.7, 3.8, 5.2], "optB88-vdW": [1.3, 3.4, 4.9], "RPBE": [1.3, 3.4, 4.9], "range": [0.5, 0.4, 0.4], "range_without_RPBE": [0.5, 0.4, 0.4]}}, "backward": {"rev-vdW-DF2_zero_point_change_to_the_top_eV": -0.02, "rev-vdW-DF2_prefactor_over_the_top_at_300_°C_per_s": "8.6e+12", "log10_rate_constant_per_s": {"rev-vdW-DF2": [5.0, 6.4, 7.4], "r²SCAN+rVV10": [4.1, 5.7, 6.8], "optB88-vdW": [4.9, 6.3, 7.3], "RPBE": [5.1, 6.5, 7.5], "range": [1.0, 0.8, 0.7], "range_without_RPBE": [0.9, 0.7, 0.6]}}}, "in_rev-vdW-DF2": {"apart": {"CHCHCCHCH*": "C to 2 Ir (×3); C to 1 Ir", "CHCHCCHC*": "C to 2 Ir (×3); C to 1 Ir", "H*": "H to 2 Ir"}, "along_the_path": {"before": {"eV_against_the_top_on_the_structures_mesh": -1.19, "parting_C1–H2_Å": 1.1, "bonded": "C to 2 Ir (×3); C to 1 Ir"}, "top": {"eV_against_the_top_on_the_structures_mesh": 0.0, "parting_C1–H2_Å": 1.46, "bonded": "C to 2 Ir (×3); H to 1 Ir; C to 1 Ir (×2)"}, "after": {"eV_against_the_top_on_the_structures_mesh": -0.75, "parting_C1–H2_Å": 2.93, "bonded": "C to 2 Ir (×3); H to 2 Ir; C to 1 Ir (×2)"}}, "at_the_top": {"bonds_to_the_slab_Å": {"C1–Ir(s)": [1.92, 2.01], "H2–Ir(s)": [1.69], "C3–Ir(s)": [2.29], "C5–Ir(s)": [2.04, 2.15], "C6–Ir(s)": [2.5], "C8–Ir(s)": [2.03, 2.15]}, "own_bonds_Å": {"C1–C3": 1.45, "C3–H4": 1.1, "C3–C5": 1.44, "C5–C6": 1.45, "C6–H7": 1.1, "C6–C8": 1.42, "C8–H9": 1.09}, "bader_charge_e": -0.62, "bader_charges_e": {"C1": -0.29, "H2": 0.03, "C3": -0.06, "H4": 0.08, "C5": -0.21, "C6": -0.05, "H7": 0.06, "C8": -0.24, "H9": 0.07}, "work_function_eV": {"clean": 5.81, "with_it": 5.03}, "d_band_centre_of_the_bonded_atoms_when_clean_eV": -2.02, "largest_move_of_a_slab_atom_Å": 0.2, "wavenumbers_cm-1": "837i 154 234 327 376 405 421 461 481 536 542 634 692 771 801 873 1007 1116 1143 1158 1204 1320 1369 1816 3008 3032 3034", "structure_Å": "C1 0.00 0.00 1.35; H2 1.26 -0.56 1.85; C3 -0.44 1.23 1.99; H4 -1.15 1.18 2.82; C5 0.19 2.45 1.57; C6 -0.32 3.72 2.05; H7 -1.01 3.70 2.90; C8 0.24 4.96 1.63; H9 0.17 5.81 2.30; Ir(s) 1.55 -0.53 0.18; Ir(s) -1.32 -0.63 0.10; Ir(s) -1.36 2.17 0.12; Ir(s) 1.56 2.25 0.06; Ir(s) -1.28 4.95 0.10; Ir(s) 1.52 4.95 0.05"}}, "run_times": ["a search for a fragment's poses with the learned potential PET-MAD (89 atoms): 653 s on 16 vCPUs (AMD EPYC).", "a search for a step's saddles with the learned potential PET-MAD (89 atoms): 1,209 s on 16 vCPUs (Intel Xeon).", "rev-vdW-DF2 search for a saddle and its ends in our DFT code, with the learned potential PET-MAD choosing the steps (89 atoms): 723 s on 16 vCPUs (AMD EPYC).", "rev-vdW-DF2 relaxation of a slab in our DFT code (80 atoms): 58 s on 16 vCPUs (Intel Xeon).", "rev-vdW-DF2 single point on a slab in our DFT code, with a search for lower electronic states, 3 runs (80 to 89 atoms): 29 to 641 s each on 16 vCPUs (AMD EPYC).", "r²SCAN+rVV10 single point on a slab in our DFT code, with a search for lower electronic states, 2 runs (80 to 89 atoms): 193 to 843 s each on 16 vCPUs (AMD EPYC, Intel Xeon).", "optB88-vdW single point on a slab in our DFT code, with a search for lower electronic states, 2 runs (80 to 89 atoms): 49 to 108 s each on 16 vCPUs (AMD EPYC).", "RPBE single point on a slab in our DFT code, with a search for lower electronic states, 2 runs (80 to 89 atoms): 56 to 61 s each on 16 vCPUs (AMD EPYC).", "searches for saddles and their ends with a learned potential, and not DFT (89 atoms): 8 s on one shared H100.", "rev-vdW-DF2 force constants of an adsorbate by finite differences in our DFT code, 2 runs (89 atoms): 838 to 2,942 s each on 16 vCPUs (AMD EPYC, Intel Xeon)."]}